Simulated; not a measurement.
{"formula": "CuNbO3", "space_group": "P2_1/c", "property": "Pockels effect", "method": {"name": "the symmetry of the structure as r²SCAN relaxed it, within 0.03 Å", "program": "dft", "known_error": "It is exact for that structure, but the relaxation can lose a weak distortion, and can't find one that the starting structure's symmetry forbids."}, "notes": ["The remaining notes are on the crystal's structure and ground state.", "A real form can lie above another if it is made at high pressure or temperature. DFT can also misrank two forms, as r²SCAN puts rutile above anatase, and hcp Co above bcc.", "r²SCAN binds monovalent Cu in oxides too weakly against divalent Cu and the metal, by about 0.1 eV for each Cu atom in our test against measurement. So it makes Cu₂O unstable against CuO and Cu, though the real one is stable.", "r²SCAN puts Cu's and Ag's filled d levels too high, so such a compound's gap is typically 0.8 to 1.5 eV too narrow, and can close."], "caution": "The crystal's structure or ground state is in some doubt; see the notes after the results.", "structure": {"cell": {"a": 5.65, "b": 5.115, "c": 7.685, "beta": 95.35}, "sites": [["Cu", "4e", 0.2403, 0.2303, 0.0025], ["Nb", "4e", 0.2584, 0.732, 0.2815], ["O", "4e", 0.0527, 0.0646, 0.8079], ["O", "4e", 0.247, 0.6215, 0.0056], ["O", "4e", 0.437, 0.0549, 0.1917]], "relaxed_in": "r²SCAN", "starting_structure": "a measured one from the Crystallography Open Database"}, "values": {"largest_r_pm_per_V": 0.0, "largest_n3r_pm_per_V": 0.0, "largest_n3r_over_the_permittivity_along_the_field_pm_per_V": 0.0}, "ground_state": {"method": "r²SCAN", "program": "dft", "energy_above_hull_meV_per_atom": 73, "magnetic_order": "none"}, "notes_on_the_results": {"notes": ["It is zero, since the crystal has an inversion centre.", "The remaining notes are on the crystal's structure and ground state.", "The crystal's relaxation began in space group Pc with 20 atoms in the primitive cell, and ended within 0.03 Å of the higher symmetry of space group P2_1/c.", "Another structure of this formula, a measured one (COD 1530352) in space group C2/m, lies 41 meV per atom below the crystal."]}}